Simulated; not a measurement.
{"formula": "RbF2", "space_group": "I4/mmm", "property": "altermagnetism and spin splitting", "method": {"name": "r²SCAN", "program": "dft", "known_error": "Its classing of a given order agreed with a second analysis for all 137 antiferromagnets in our tests, so it is as sure as the calculated order and structure."}, "notes": ["These values belong to the calculated collinear order, which may well not be the real one, and another order would have others.", "The remaining notes are on the crystal's structure and ground state.", "Where the moments lie on non-metals, the gap in r²SCAN can be far narrower than a hybrid functional's.", "r²SCAN can choose the wrong magnetic order, or give one to a crystal that really has none."], "caution": "The crystal's structure or ground state is in some doubt; see the notes after the results.", "values": {"is_altermagnet": false, "largest_spin_moment_within_a_sphere_μB": 0.48}, "structure": {"cell": {"a": 3.888, "c": 7.641}, "sites": [["Rb", "2a", 0, 0, 0], ["F", "4e", 0, 0, 0.3724]], "relaxed_in": "r²SCAN", "starting_structure": "a calculated one from the Alexandria database"}, "ground_state": {"method": "r²SCAN", "program": "dft", "energy_above_hull_meV_per_atom": 0, "magnetic_order": "antiferromagnetic", "kind_of_order_is_decided_in_this_method": false}, "notes_on_the_results": {"notes": ["In the calculated order, spins are parallel out to 1.95 Å, and opposed in half of the F–F pairs at 3.33 Å and in half at 3.89 Å. The real crystal's pattern can be another.", "It isn't an altermagnet, since a translation takes one spin's atoms to the other's, which makes the two spins' bands the same at every k-point. None of the orders that were searched is one.", "The remaining notes are on the crystal's structure and ground state.", "The magnetic order is undecided, since the lowest states are too close to rank with confidence.", "The gap depends on the order: in r²SCAN and on the same k-points, another state, with a net moment of 1.0 μB per formula unit, has a gap that is 0.14 eV narrower."]}}